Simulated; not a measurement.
{"formula": "Sc2SeS", "space_group": "R3m", "property": "band gap", "method": {"name": "HSE06, without phonons or spin–orbit coupling", "program": "dft", "known_error": "In our tests HSE06 closed several narrow gaps, of up to 0.3 eV, and an optical one of 0.75 eV. A zero can also be false where the real crystal has a lower symmetry."}, "notes": ["The calculation keeps the crystal's symmetry, so it could miss a gap that needs orbitals or charges to order, or atoms to pair."], "caution": "The crystal's structure or ground state is in some doubt; see the notes after the results.", "structure": {"cell": {"a": 3.685, "c": 19.398}, "sites": [["Sc", "3a", 0, 0, 0], ["Sc", "3a", 0, 0, 0.1853], ["Se", "3a", 0, 0, 0.4241], ["S", "3a", 0, 0, 0.5951]], "relaxed_in": "r²SCAN", "starting_structure": "a calculated one from the Alexandria database"}, "values": {"band_gap_eV": 0.0}, "ground_state": {"method": "r²SCAN", "program": "dft", "energy_above_hull_meV_per_atom": 39, "band_gap_eV": 0.0, "magnetic_order": "none"}, "notes_on_the_results": {"notes": ["The valence and conduction bands overlap, by at least 0.30 eV.", "The remaining notes are on the crystal's structure and ground state.", "The crystal lies 39 meV per atom above another structure of this formula, one built by analogy with a form of Sc₂CSe, in space group P6_3/mmc."]}, "run_times": {"this_property": ["HSE06 single point with band energies (4 atoms, 256 k-points, bands at 6 k-points): 77 s on 16 vCPUs (AMD EPYC)."]}}